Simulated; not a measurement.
{"formula": "MgRh2Ir", "space_group": "Imm2", "property": "optical response and colour of a metal", "method": {"name": "r²SCAN", "program": "dft", "known_error": "In our tests on 21 metals, its reflectance near 633 nm missed the measured one by 4 percentage points in the median, but by 19 to 28 in copper, TiN and AuAl₂, and in an earlier test by 38 in VN."}, "notes": ["The spectrum is that of independent particles, without local fields or spin–orbit coupling. The free electrons' damping isn't calculated, but taken as 0.1 eV. The transitions between bands are smeared by 0.1 eV, and their lifetimes, which would smooth peaks and dips, are left out.", "A reflectance is a flat surface's at normal incidence, and the colour is that of its mirror reflection in daylight. They and ε are means over polarisations. The film is free-standing and has that mean ε, and the sunlight is AM1.5G. The sphere is far smaller than the wavelength, and a value for a range is a mean over photon energy.", "The lowest plasmon is taken as the first energy at which ε₁ rises through zero with an ε₂ under 2, or under 5 if that zero is sharp."], "values": {"unscreened_plasma_energy_of_free_electrons_eV": 5.68, "least_unscreened_plasma_energy_over_polarisations_eV": 3.79, "polarisation_of_plasmon_and_onset": "along a", "lowest_plasmon_eV": null, "interband_onset_eV": null, "reflectance_percent": {"450 nm": 69, "550 nm": 68, "633 nm": 67, "650 nm": 67}, "permittivity_at_633_nm": {"ε1": -9.7, "ε2": 33}, "interband_ε2": {"0.5 eV": 78, "0.75 eV": 70, "1 eV": 59, "1.25 eV": 50, "1.5 eV": 39, "2 eV": 33, "3 eV": 15, "5 eV": 5.6}, "plasmonic_quality_−ε1/ε2_at_633_nm": 0.29, "colour_CIELAB": {"L*": 86, "a*": 0, "b*": -1, "C*": 1}, "sunlight_absorbed_by_an_opaque_piece_percent": 29, "daylight_through_a_10_nm_film_percent": 13, "width_of_hyperbolic_range_eV": 0.0, "absorption_of_a_small_sphere_in_water_um2_per_um3": {"400 to 700 nm": 9.6, "700 to 1350 nm": 3.0}, "mean_interband_ε2_from_800_to_2500_nm": 59}, "structure": {"cell": {"a": 2.746, "b": 8.715, "c": 4.752}, "sites": [["Mg", "2a", 0, 0, 0], ["Rh", "4d", 0, 0.2449, 0.3238], ["Ir", "2b", 0, 0.5, 0.0134]], "relaxed_in": "r²SCAN", "starting_structure": "a calculated one from the Open Quantum Materials Database"}, "ground_state": {"method": "r²SCAN", "program": "dft", "energy_above_hull_meV_per_atom": 7, "magnetic_order": "none"}, "notes_on_the_results": {"notes": ["The free electrons' plasma energy is 5.68 eV (7.3 along a, 3.8 along b and 5.3 along c). The plasmon is given for light polarised along a, where the crystal conducts best. That polarisation's ε₁ first rises through zero at 8.88 eV, but with an ε₂ of 2.3 that is too damped to count as a plasmon. With such a loss a zero counts only if its width is under a fifth of its energy, and this one's width is 2.31 eV. That polarisation has no plasmon up to 24 eV.", "For light polarised along a, the ε₂ of the transitions between bands is already over 1 at 0.3 eV, the lowest energy that is looked at, so no onset is given.", "At 633 nm, depending on the polarisation, it reflects 70% along a, 67% along b and 64% along c, a contrast of 6 points.", "The absorption of a small sphere of it in water has no strong, clear peak between 0.5 and 5 eV, but rises to 96 μm² per μm³ by 5 eV. The sphere's plasmon needs ε₁ near −3.5 and a small ε₂.", "From 0.45 eV to 1.17 eV, ε₁ is negative for one polarisation and positive for another. But to count as hyperbolic it has to be larger in size than ε₂ in both, and no such range is 0.05 eV wide. Within that stretch it comes nearest at 0.88 eV, where ε is −48 + 65i along a, 14 + 73i along b and −28 + 64i along c."]}, "run_times": {"this_property": ["r²SCAN single point with independent-particle optics (4 atoms, 1,080 k-points, 34 empty bands, k·p interpolation between the k-points): 8.0 min on 4 vCPUs (AMD EPYC)."]}}